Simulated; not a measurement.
{"material": "amorphous Al₆₀Hf₄₀ oxide", "nominal_atomic_percent": {"Al": 22.22, "Hf": 14.81, "O": 62.96}, "how_its_cells_were_made": "The learned potential PET-MAD-S 1.6 cooled 6 melts of about 99 atoms (starting temperature 3600 to 4400 K) at 80 to 97 K/ps, with its pressure corrected to DFT's, to 45% of their starting temperature, and then to 300 K in a few ps. VASP, in r²SCAN+rVV10 without spin, then relaxed each glass's atoms and volume at 0 K. Springs kept the hot anions from pairing. So fast a quench leaves more disorder than a real glass has, and the composition may really crystallise or unmix.", "cell": "Number 6 of 6. One cell's values scatter about the glass's.", "atoms_in_the_cell": {"Al": 22, "Hf": 14, "O": 61}, "structure": {"method": "A learned potential's quench, last relaxed in r²SCAN+rVV10 by our DFT code.", "cubic_cell_side_angstrom": 10.365, "positions_angstrom": {"Al": [[8.83, 7.3, 3.72], [9.41, 1.03, 3.67], [1.85, 7.5, 6.66], [5.33, 1.31, 3.75], [5.28, 8.46, 0.65], [5.45, 4.15, 4.19], [7.16, 9.13, 9.35], [9.76, 10.11, 0.92], [4.84, 6.19, 6.67], [4.24, 2.2, 1.08], [3.85, 9.22, 5.96], [6.43, 6.02, 2.31], [6.56, 9.23, 4.77], [9.04, 2.52, 0.89], [3.39, 5.29, 1.92], [3.97, 0.17, 9.08], [1.8, 6.55, 9.69], [4.02, 7.93, 3.29], [6.99, 0.52, 1.76], [0.75, 1.16, 9.01], [2.54, 10.2, 1.1], [7.24, 2.11, 6.04]], "Hf": [[8.73, 3.92, 4.28], [8.97, 3.65, 8.15], [2.07, 2.56, 3.59], [1.05, 5.74, 3.83], [6.59, 5.83, 9.07], [1.19, 9.34, 3.65], [8.54, 6.6, 6.57], [10.01, 8.2, 8.75], [6.49, 1.84, 8.95], [8.99, 10.24, 6.54], [3.47, 4.24, 9.27], [9.08, 5.82, 0.85], [1.37, 4.02, 6.72], [3.92, 1.91, 6.27]], "O": [[0.22, 6.91, 0.03], [2.04, 2.31, 5.62], [7.04, 3.83, 8.87], [4.94, 5.05, 2.72], [7.82, 8.0, 4.98], [6.57, 9.59, 0.71], [0.19, 7.63, 3.43], [8.88, 1.82, 5.15], [5.26, 7.49, 2.09], [0.93, 9.5, 1.44], [9.98, 5.01, 7.17], [7.55, 1.7, 0.37], [5.92, 10.29, 8.72], [1.67, 7.8, 8.46], [4.36, 0.38, 4.98], [6.98, 5.45, 0.68], [5.0, 8.32, 4.76], [10.24, 7.77, 6.72], [8.87, 9.13, 10.14], [2.07, 4.34, 2.68], [4.54, 1.9, 9.7], [9.03, 2.6, 2.67], [0.39, 2.63, 8.05], [4.69, 4.88, 5.57], [2.15, 8.84, 5.39], [5.58, 1.68, 2.01], [2.26, 0.6, 9.69], [6.06, 7.7, 9.62], [2.81, 6.65, 3.16], [3.1, 6.12, 0.35], [7.98, 3.86, 6.25], [4.07, 2.7, 4.08], [3.73, 7.58, 6.84], [4.7, 5.44, 8.37], [3.07, 3.15, 7.68], [6.45, 2.58, 4.48], [3.83, 3.84, 0.82], [3.89, 9.42, 0.16], [7.07, 0.12, 5.93], [3.08, 9.33, 2.76], [7.1, 4.99, 3.69], [6.57, 6.46, 7.02], [1.76, 5.89, 5.82], [0.04, 10.18, 8.08], [8.0, 7.07, 2.22], [9.33, 3.98, 10.3], [6.44, 10.28, 3.39], [8.73, 0.11, 2.27], [2.86, 1.47, 1.84], [10.16, 1.32, 0.17], [8.56, 6.35, 8.8], [1.79, 5.08, 8.68], [8.21, 1.64, 7.72], [0.5, 3.87, 4.66], [9.87, 5.15, 2.48], [8.15, 8.74, 7.78], [5.73, 2.26, 7.06], [3.63, 0.11, 7.32], [0.82, 1.01, 3.39], [9.3, 5.93, 4.79], [9.81, 9.87, 4.75]]}}, "density": {"method": "The volume that VASP's r²SCAN+rVV10 gave after the learned potential's quench.", "known_error": "It was 4% from the measured density (root mean square) in 45 oxide glasses and dense films.", "g_per_cm3": 6.07}, "thermal_conductivity": {"method": "Calculated by the harmonic theory of Allen and Feldman, in r²SCAN+rVV10 without spin, by our plane-wave PAW DFT code. That relaxed the cell's atoms again at its volume, to 0.003 eV/Å, and found its force constants by perturbation theory, at 500 eV and Γ. They were interpolated to 4×4×4 wavevectors, with the long-ranged forces of the Born charges. A mode's diffusivity sums its couplings to the others by the heat flux, and we gave that sum's delta function a Gaussian's standard deviation of 1.4 meV, which is four spacings of the lower half of the modes. The modes have Bose–Einstein statistics, and the structure is frozen at every temperature. Anharmonicity, the long free paths of sound waves, any electrons' heat and a film's interfaces are left out.", "known_error": "It usually reads low, and it failed its check on films. For about 55 bulk oxide glasses at room temperature, it gave a median 0.8 of the measured value, and 0.65 to 1.1 for eight in ten. About a quarter of those were measured as diffusivities, which we multiplied by our own heat capacities. For 19 oxide and nitride films the median was 0.8 too, but that range was 0.5 to 1.6, and it predicted the changes between one laboratory's films no better than assuming none. In–Zn and In–Ga–Zn oxides read 0.45 to 0.75, and no oxide of Hf or Zr could be checked. Other temperatures are nearly unchecked, and the cold values can be much lower still, as Si₃N₄'s was at 100 K.", "cautions": ["Some of these results are doubtful; see the notes after them."], "at_300_k_w_per_m_k": 0.942, "along_x_y_and_z_at_300_k_w_per_m_k": [0.991, 0.906, 0.929], "by_temperature_w_per_m_k": {"100 K": 0.362, "150 K": 0.56, "200 K": 0.724, "250 K": 0.849, "300 K": 0.942, "400 K": 1.06, "500 K": 1.13, "600 K": 1.18}, "notes_on_the_results": {"cautions": ["In this cell, the Bragg reflections are near or over our limit for a glass, so there may be some crystalline order."]}}, "dielectric_response": {"method": "Perturbation theory in r²SCAN+rVV10 by our DFT code, on a shifted 2×2×2 mesh, with the ions' part from the harmonic modes at Γ. One soft mode can dominate that part in a cell.", "known_error": "These weren't themselves checked against measurements. In 356 oxide cells both constants were a median 2% above those of a method in VASP, whose static constant erred by about 25% against measured oxides. That one was 1.6 to 1.8 times too high for five of nine films with much La or Zr, and only 0.4 to 0.6 of the four highest measured constants, those of Nb₂O₅, SrTa₂O₆, LaLuO₃ and a bismuth borate.", "electronic_dielectric_constant": 3.46, "static_dielectric_constant": 12.1, "mean_born_charges_e": {"Al": 2.89, "Hf": 4.65, "O": -2.11}}, "run_times": ["r²SCAN+rVV10 relaxation, perturbation theory with a field and Allen–Feldman sums in our DFT code (97 atoms): 469 s on 16 vCPUs (AMD EPYC)."]}